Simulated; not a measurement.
{"material": "amorphous SiO₂/largely crystalline HfO₂ with an oxide layer of Ba", "family": "dipole layers between amorphous silica and largely crystalline hafnia", "design": {"dopant": "Ba", "codopant": null, "share": 50}, "added_cations_1e14_per_cm2": {"Ba": 7.26}, "method": "Learned potentials made this structure. NEP89 quenched the two films, and PET-MAD relaxed them, and then, with every mass set to 25 u, melted the middle of the stack at 5000 K, held it at 3200 K for 4.5 ps, cooled it to 1400 K in 9 ps and then to 100 K, and relaxed it. r²SCAN at 500 eV (PAW, Γ point, dipole correction) then relaxed it for up to 12 steps, towards 0.12 eV/Å. Atoms tagged 0 stayed where the potentials put them, and those tagged 2 moved as one body. The undoped stacks' and crystalline oxides' values were calculated beforehand in the DFT code, with the same PAW files. A threshold shift is the vacuum step of a blank, which is the same stack with a layer of HfO₂, less this stack's.", "check_against_measurements": "This method missed its check: for six elements, differences between mean shifts were 0.32 V off, where 0.25 was allowed and predicting no change gives 0.44. That supports a large change's direction, and not its size. The other quantities are unchecked. No measured shift was compared for Ba.", "limits": "There is no silicon channel, gate metal or fixed charge, and the layer was put at the interface by hand. The potentials have no explicit long-range electrostatics. PET-MAD's energies favour large dipoles more than r²SCAN's do, so it probably exaggerates differences between layers. The slab's free faces can set its gap. The melt's height is fixed by an assumed volume for each oxide, which the added thickness mostly repeats.", "note": "This is one small glass. Its step scatters from glass to glass by 0.6 to 1.2 V, depending on the layer, so only the mean of many is a prediction. A state's shares are as the DFT code divides it among the atoms, and another division would give other shares.", "zero_of_the_shifts": "The blank only adds HfO₂ to HfO₂, which should shift nothing, yet its vacuum step lies 0.26 ± 0.05 V from that of the stack with no layer, for an unknown cause. So the zero of these shifts is unsure by about that much, and those from the blank were mostly more negative than the measured ones.", "threshold_shift_of_all_cells_V": {"mean": -1.329, "standard_error": 0.079, "cells": 126, "mean_from_the_stack_with_no_layer": -1.066}, "r2SCAN": {"vacuum_step_hafnia_less_silica_eV": -0.654, "slab_gap_eV": 3.999, "highest_filled_state_shares": {"Si": 0.01, "O": 0.95, "Hf": 0.01, "Ba": 0.03}, "lowest_empty_state_shares": {"Si": 0.06, "O": 0.55, "Hf": 0.08, "Ba": 0.3}, "threshold_shift_V": -1.179, "largest_force_left_eV_per_angstrom": 0.117, "dopants": {"Ba": {"effective_coordination_number": 5.13, "oxygen_bond_angstrom": 2.681, "share_of_its_oxygens_on_Si": 0.48, "share_of_its_oxygens_on_Hf": 0.59}}, "Si_O_Si_bridges": 43, "oxygens_on_one_Si": 10, "O_O_bonds": 0}, "structure_from_the_learned_potentials": {"cell_angstrom": [10.5, 10.5, 30.0], "elements": "Si O O O O Si O Si O O O O O O O O Si O O O O Si Si O Si Si Si Si O O O O O O O O O Si O O O Si Si O O O Si O Si Si Si Si O O Si O O O O O O O Si Si O O Si Si O Si O O Hf O O O Hf O O Hf O Hf Hf Hf O O O Hf Hf Hf O O O O O O O O O O O Hf O Hf Hf O O O Hf Hf O Hf O Hf O O O O O Hf Hf O O O O O Hf O O O O Hf Hf O Hf O O O O O O O Hf Hf O Ba Ba O Ba Ba Ba O Ba O O O Ba O Ba O", "tags": "1111100110011010000000000111011101111111110010011001101101101011000000012121111111212112121212121221222211211111112122222122211122122111222212221111111111111111", "positions_angstrom": [[4.08, 9.954, 12.184], [7.178, 3.009, 10.499], [8.582, 0.885, 11.136], [2.719, 6.375, 11.956], [4.46, 8.382, 12.435], [8.188, 0.898, 6.92], [1.486, 5.811, 5.271], [5.208, 4.528, 12.652], [5.981, 7.723, 15.567], [5.612, 6.841, 7.268], [10.018, 4.666, 8.53], [1.025, 1.564, 11.918], [8.79, 7.4, 15.457], [2.063, 1.444, 7.891], [8.807, 8.942, 10.4], [3.98, 1.221, 5.942], [5.26, 0.381, 6.513], [0.76, 6.857, 7.586], [5.217, 0.581, 8.114], [10.128, 4.132, 6.024], [8.543, 2.496, 7.247], [6.962, 6.324, 8.066], [1.515, 7.2, 6.18], [6.756, 0.891, 6.108], [4.861, 9.972, 9.222], [3.625, 7.107, 13.085], [0.49, 2.747, 10.899], [8.866, 9.904, 11.715], [9.312, 0.175, 5.946], [4.795, 4.213, 11.077], [7.883, 2.384, 13.193], [6.749, 4.976, 12.13], [3.102, 7.544, 6.394], [2.478, 9.972, 12.542], [4.155, 10.421, 10.61], [9.576, 3.292, 11.422], [6.276, 9.402, 9.803], [1.385, 5.592, 11.425], [1.431, 10.253, 10.081], [0.25, 1.965, 9.479], [6.569, 5.481, 9.423], [4.574, 1.783, 14.225], [1.259, 4.335, 5.984], [4.125, 8.691, 8.529], [1.368, 5.994, 9.847], [7.865, 5.227, 7.201], [2.407, 1.551, 6.261], [0.18, 5.925, 12.394], [7.409, 7.657, 16.322], [0.943, 5.465, 8.407], [9.067, 4.085, 7.279], [7.742, 9.152, 9.202], [4.864, 0.521, 13.126], [0.387, 9.993, 7.81], [1.236, 10.468, 11.669], [5.046, 3.266, 13.606], [1.448, 0.438, 5.565], [10.424, 9.731, 12.252], [5.509, 1.474, 15.513], [7.754, 7.709, 8.499], [1.555, 3.926, 11.23], [8.077, 10.421, 8.265], [8.214, 2.394, 11.661], [6.369, 4.399, 10.595], [0.643, 8.482, 5.628], [5.111, 9.277, 6.189], [0.287, 9.986, 6.187], [4.492, 8.036, 7.072], [2.027, 2.975, 5.527], [0.948, 0.635, 8.811], [1.867, 4.512, 7.488], [3.027, 1.853, 14.526], [8.425, 9.708, 23.19], [1.024, 4.247, 19.395], [4.545, 9.701, 24.677], [6.096, 0.557, 18.708], [9.866, 0.854, 20.592], [7.338, 6.254, 17.27], [10.394, 0.428, 15.503], [2.115, 6.266, 19.28], [3.497, 0.921, 19.002], [4.793, 7.974, 20.558], [0.591, 0.947, 24.288], [2.102, 9.711, 19.371], [7.31, 0.959, 22.907], [7.505, 9.142, 17.083], [5.867, 2.752, 20.338], [5.842, 0.954, 24.301], [0.109, 1.186, 17.312], [3.182, 6.192, 23.196], [9.003, 0.58, 18.725], [1.736, 9.694, 24.715], [3.433, 6.212, 21.005], [4.545, 6.196, 24.678], [1.61, 2.574, 17.135], [1.737, 6.192, 24.715], [1.565, 10.092, 17.488], [6.99, 6.208, 24.729], [1.74, 2.693, 24.714], [8.653, 6.239, 21.097], [4.595, 4.452, 22.713], [0.593, 7.945, 24.292], [4.591, 0.949, 22.716], [0.592, 4.445, 24.291], [2.395, 2.764, 18.947], [3.714, 4.424, 18.852], [4.548, 2.704, 24.67], [6.159, 7.98, 19.032], [7.498, 6.388, 19.298], [10.119, 7.97, 20.625], [1.891, 6.09, 17.317], [4.912, 0.911, 20.474], [0.924, 1.398, 19.454], [9.91, 4.567, 20.603], [9.838, 0.959, 22.704], [0.677, 9.748, 20.836], [9.842, 7.953, 22.708], [4.595, 7.944, 22.718], [9.795, 9.708, 24.662], [5.842, 4.454, 24.303], [8.428, 6.208, 23.196], [0.66, 6.222, 20.81], [7.313, 7.956, 22.911], [6.991, 2.706, 24.723], [6.988, 9.706, 24.72], [8.624, 9.723, 21.008], [4.697, 4.338, 20.637], [3.311, 2.734, 21.016], [2.064, 0.944, 22.9], [9.796, 6.202, 24.669], [9.074, 2.697, 21.01], [8.426, 2.709, 23.192], [3.181, 9.695, 23.198], [8.79, 7.922, 19.119], [7.427, 9.614, 19.172], [3.468, 9.686, 21.036], [9.84, 4.456, 22.707], [2.068, 7.943, 22.906], [7.312, 4.461, 22.912], [2.064, 4.444, 22.901], [8.66, 4.697, 19.032], [9.798, 2.704, 24.664], [5.844, 7.952, 24.305], [3.18, 2.696, 23.193], [2.944, 7.465, 14.481], [10.058, 5.108, 16.913], [7.838, 0.458, 14.825], [4.68, 5.846, 13.432], [8.413, 6.831, 12.898], [4.654, 9.891, 16.789], [4.226, 5.897, 16.215], [0.984, 7.966, 19.109], [0.791, 2.623, 14.349], [5.99, 9.696, 20.812], [9.369, 2.668, 16.689], [5.927, 5.94, 20.467], [7.184, 2.683, 17.98], [7.946, 9.366, 12.871], [0.798, 8.549, 15.525], [3.475, 8.048, 19.003]]}, "structure_after_r2SCAN": {"cell_angstrom": [10.5, 10.5, 30.0], "elements": "Si O O O O Si O Si O O O O O O O O Si O O O O Si Si O Si Si Si Si O O O O O O O O O Si O O O Si Si O O O Si O Si Si Si Si O O Si O O O O O O O Si Si O O Si Si O Si O O Hf O O O Hf O O Hf O Hf Hf Hf O O O Hf Hf Hf O O O O O O O O O O O Hf O Hf Hf O O O Hf Hf O Hf O Hf O O O O O Hf Hf O O O O O Hf O O O O Hf Hf O Hf O O O O O O O Hf Hf O Ba Ba O Ba Ba Ba O Ba O O O Ba O Ba O", "tags": "1111100110011010000000000111011101111111110010011001101101101011000000012121111111212112121212121221222211211111112122222122211122122111222212221111111111111111", "positions_angstrom": [[4.025, 9.968, 12.181], [7.06, 3.041, 10.499], [8.494, 0.912, 11.097], [2.59, 6.425, 11.98], [4.375, 8.393, 12.441], [8.188, 0.898, 6.92], [1.486, 5.811, 5.271], [5.014, 4.58, 12.618], [5.579, 7.88, 15.428], [5.612, 6.841, 7.268], [10.018, 4.666, 8.53], [0.978, 1.597, 11.886], [8.38, 7.426, 15.352], [2.063, 1.444, 7.891], [8.818, 8.97, 10.378], [3.98, 1.221, 5.942], [5.26, 0.381, 6.513], [0.76, 6.857, 7.586], [5.217, 0.581, 8.114], [10.128, 4.132, 6.024], [8.543, 2.496, 7.247], [6.962, 6.324, 8.066], [1.515, 7.2, 6.18], [6.756, 0.891, 6.108], [4.861, 9.972, 9.222], [3.486, 7.164, 13.114], [0.428, 2.77, 10.872], [8.812, 9.944, 11.688], [9.312, 0.175, 5.946], [4.661, 4.297, 11.015], [7.813, 2.43, 13.162], [6.584, 4.992, 12.15], [3.102, 7.544, 6.394], [2.428, 10.005, 12.523], [4.155, 10.428, 10.608], [9.492, 3.296, 11.351], [6.275, 9.394, 9.796], [1.287, 5.625, 11.421], [1.416, 10.258, 10.082], [0.229, 1.964, 9.454], [6.548, 5.504, 9.431], [4.397, 1.821, 14.196], [1.259, 4.335, 5.984], [4.125, 8.691, 8.529], [1.357, 6.007, 9.838], [7.865, 5.227, 7.201], [2.407, 1.551, 6.261], [0.037, 5.951, 12.333], [6.993, 7.732, 16.191], [0.943, 5.465, 8.407], [9.067, 4.085, 7.279], [7.742, 9.152, 9.194], [4.788, 0.541, 13.142], [0.387, 9.993, 7.81], [1.185, 10.5, 11.663], [4.775, 3.28, 13.5], [1.448, 0.438, 5.565], [10.359, 9.798, 12.248], [5.336, 1.634, 15.5], [7.754, 7.709, 8.499], [1.467, 3.96, 11.232], [8.077, 10.421, 8.265], [8.126, 2.419, 11.628], [6.255, 4.432, 10.597], [0.643, 8.482, 5.628], [5.111, 9.277, 6.189], [0.287, 9.986, 6.187], [4.492, 8.036, 7.072], [2.027, 2.975, 5.527], [0.948, 0.635, 8.811], [1.867, 4.512, 7.488], [2.859, 1.723, 14.548], [7.964, 9.768, 23.058], [0.558, 4.292, 19.264], [4.083, 9.761, 24.544], [5.652, 0.614, 18.583], [9.412, 0.907, 20.468], [6.84, 6.32, 17.12], [10.068, 0.43, 15.411], [1.639, 6.307, 19.156], [3.059, 0.991, 18.882], [4.347, 8.019, 20.42], [0.129, 1.007, 24.155], [1.666, 9.76, 19.281], [6.848, 1.019, 22.775], [7.131, 9.195, 16.97], [5.4, 2.819, 20.201], [5.38, 1.014, 24.168], [-0.321, 1.202, 17.217], [2.721, 6.252, 23.064], [8.58, 0.606, 18.597], [1.274, 9.754, 24.582], [2.961, 6.27, 20.87], [4.083, 6.256, 24.546], [1.176, 2.609, 17.013], [1.275, 6.252, 24.583], [1.199, 10.148, 17.384], [6.528, 6.268, 24.596], [1.278, 2.753, 24.582], [8.179, 6.287, 20.96], [4.133, 4.512, 22.581], [0.131, 8.005, 24.159], [4.129, 1.009, 22.583], [0.13, 4.504, 24.158], [1.949, 2.817, 18.834], [3.248, 4.495, 18.718], [4.086, 2.764, 24.538], [5.718, 8.037, 18.898], [7.047, 6.443, 19.161], [9.66, 8.03, 20.498], [1.416, 6.177, 17.176], [4.474, 0.968, 20.347], [0.484, 1.456, 19.345], [9.433, 4.615, 20.464], [9.376, 1.019, 22.571], [0.218, 9.806, 20.722], [9.38, 8.013, 22.576], [4.133, 8.004, 22.586], [9.333, 9.768, 24.529], [5.38, 4.514, 24.17], [7.966, 6.268, 23.064], [0.186, 6.274, 20.666], [6.851, 8.016, 22.778], [6.529, 2.765, 24.59], [6.526, 9.766, 24.588], [8.165, 9.781, 20.877], [4.231, 4.397, 20.51], [2.84, 2.812, 20.884], [1.602, 1.004, 22.767], [9.334, 6.262, 24.537], [8.618, 2.752, 20.873], [7.964, 2.769, 23.06], [2.719, 9.755, 23.065], [8.342, 7.963, 18.991], [6.982, 9.672, 19.04], [3.02, 9.742, 20.907], [9.378, 4.516, 22.575], [1.606, 8.003, 22.774], [6.851, 4.521, 22.78], [1.602, 4.504, 22.769], [8.204, 4.757, 18.874], [9.336, 2.764, 24.531], [5.382, 8.012, 24.173], [2.719, 2.756, 23.06], [2.744, 7.554, 14.469], [9.596, 5.078, 16.758], [7.542, 0.429, 14.763], [4.502, 5.868, 13.454], [8.261, 6.877, 12.804], [4.16, 10.047, 16.624], [3.93, 6.066, 16.288], [0.542, 8.036, 18.995], [0.59, 2.569, 14.328], [5.537, 9.747, 20.684], [8.935, 2.646, 16.568], [5.457, 5.997, 20.314], [6.712, 2.732, 17.79], [7.853, 9.385, 12.797], [0.48, 8.487, 15.585], [3.04, 8.094, 18.86]]}, "run_times": ["melt and quench of 2 cells with the learned potential PET-MAD, 64 runs (160 atoms): 2,282 to 7,462 s each on 4 vCPUs (AMD EPYC, Intel Xeon).", "r²SCAN relaxation, 126 runs (160 atoms): 100 to 864 s each on 16 vCPUs (AMD EPYC, Intel Xeon).", "HSE06 single point, 4 runs (160 atoms): 441 to 710 s each on 16 vCPUs (AMD EPYC, Intel Xeon)."]}